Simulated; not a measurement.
{"material": "amorphous Ta₅₆W₂₅Ge₁₉ oxide", "family": "optical oxide films and glasses", "design": {"base": "Ta", "second": "Ge", "second_percent": 19, "third": "W", "third_percent": 25, "fourth": null, "fourth_percent": 0}, "nominal_atomic_percent": {"Ge": 5.38, "O": 71.67, "Ta": 15.86, "W": 7.08}, "method": "One cell of this glass, which learned potentials quenched from the melt and DFT then relaxed. One cell's values scatter about the glass's. Springs kept the hot anions from pairing. So fast a quench leaves more disorder than a real glass has, and the composition may really crystallise or unmix. VASP then calculated the cells in r²SCAN+rVV10 at one k-point, without spin. A learned potential proposes how the ions follow a strain or a field, and directions in which it slides are pinned. That can leave one cell's modulus a fifth too high. The moduli are Voigt's averages, an upper bound. Neighbours are counted within 1.32 times the cation's usual distance to its three nearest anions, and their means are over the cations. The mean bond length averages each kind of bond's median. The formation energy is from the elements' crystals and molecules, with no correction. The electrons' responses are plain r²SCAN's. The spectrum is of independent electrons on a finer mesh, with the empty bands raised by HSE06's shift. Tauc's line is fitted where α is 30,000 to 200,000 per cm, and no gap is given where it ends well below the cells' lowest transitions. The index is at 633 nm, from ε∞ in a finite field, with that spectrum's dispersion.", "check_against_measurements": {"summary": "Against measurements on dense films and bulk glasses of oxides and oxynitrides, this method's mean error, and its root-mean-square error in a change, were: density 1% low and 5% (45 cases); Young's modulus 18% low and 21% (29 cases); index 1% high and 3% (34 cases); dielectric constant κ 3% low and 37% (76 cases); Tauc gap 13% low and 23% (31 cases, and 1 with no value). Over amorphous materials of all sorts, they were 1% high and 2% for 50 bond lengths, and 1% high and 13% for 53 coordination numbers. No formation energy or thermal conductivity was compared.", "properties": {"density": {"bar": "met", "least_change_taken_as_resolved": "12%"}, "Young's modulus": {"bar": "missed, with an error in a change of 21% (23% among films), against a bar of 11% and 64% for predicting no change", "least_change_taken_as_resolved": "26%"}, "refractive index": {"bar": "missed, with an error in a change of 4.1% among films, against a bar of 3.5% and 19% for predicting no change", "least_change_taken_as_resolved": "7%"}, "dielectric constant κ": {"bar": "missed, with an error in a change of 37% (45% among films), against a bar of 15% and 90% for predicting no change", "least_change_taken_as_resolved": "57%"}, "Tauc gap": {"bar": "missed, with an error in a change of 23%, against a bar of 9% and 39% for predicting no change", "least_change_taken_as_resolved": "26%"}, "mean bond length": {"bar": "missed, with an error in a change of 2.7% among films, against a bar of 2% and 22% for predicting no change", "least_change_taken_as_resolved": "4%"}, "mean coordination number": {"bar": "missed, with an error in a change of 13% (15% among films), against a bar of 10% and 69% for predicting no change", "least_change_taken_as_resolved": "17%"}}}, "atoms_in_the_cell": {"Ge": 6, "O": 73, "Ta": 16, "W": 7}, "density_g_per_cm3": 6.24, "youngs_modulus_gpa": 49.725, "mean_coordination": 4.966, "mean_bond_length_angstrom": 1.879, "formation_energy_ev_per_atom": -2.574, "static_dielectric_constant": 12.63, "refractive_index": 1.955, "tauc_gap_ev": 4.48, "bulk_modulus_gpa": 39.684, "shear_modulus_gpa": 19.256, "electronic_dielectric_constant": 3.665, "hse06_gap_between_levels_at_gamma_ev": 4.249, "failures": [], "structure_from_the_learned_potential": {"cubic_cell_side_angstrom": 11.646, "positions_angstrom": {"Ge": [[4.155, 1.689, 8.002], [3.136, 6.062, 0.845], [9.832, 3.208, 7.23], [4.563, 0.27, 10.743], [5.186, 4.352, 2.572], [6.715, 3.037, 6.699]], "O": [[1.521, 3.337, 9.487], [3.143, 7.627, 1.609], [5.964, 8.063, 2.463], [9.638, 6.844, 8.99], [0.545, 9.347, 11.499], [11.434, 1.355, 3.168], [6.201, 5.618, 9.593], [10.95, 6.45, 5.465], [7.765, 9.886, 5.534], [10.247, 11.214, 5.302], [8.649, 0.641, 3.677], [1.491, 5.467, 0.669], [7.207, 8.965, 8.31], [1.906, 9.02, 9.057], [0.384, 2.233, 0.239], [5.192, 9.972, 6.582], [8.161, 2.96, 7.662], [7.138, 8.599, 0.099], [8.716, 10.03, 10.159], [7.791, 10.241, 2.319], [3.908, 6.19, 10.952], [3.247, 5.863, 5.463], [0.626, 5.741, 9.083], [10.65, 8.526, 7.167], [10.069, 4.702, 1.843], [2.466, 1.399, 2.421], [8.491, 8.307, 3.622], [10.844, 6.242, 11.449], [10.13, 0.898, 10.233], [6.079, 0.389, 3.177], [9.585, 8.878, 0.938], [6.097, 11.115, 10.322], [3.648, 4.815, 1.95], [3.377, 5.716, 8.464], [0.742, 5.256, 3.467], [1.145, 4.652, 6.483], [1.27, 9.869, 2.487], [1.719, 10.181, 6.369], [10.997, 2.253, 8.094], [10.05, 2.645, 5.558], [5.726, 1.727, 7.241], [5.309, 2.637, 2.843], [10.539, 3.808, 10.114], [3.472, 10.624, 10.3], [8.021, 3.039, 2.114], [5.568, 5.157, 4.07], [11.044, 11.297, 1.168], [3.397, 0.252, 7.461], [3.815, 0.35, 4.584], [8.24, 6.576, 1.655], [3.535, 9.297, 4.64], [5.208, 8.309, 9.88], [11.424, 10.286, 8.917], [10.507, 9.809, 3.233], [7.155, 2.692, 5.032], [5.269, 7.099, 7.497], [5.815, 7.618, 5.15], [4.336, 1.686, 9.744], [6.348, 4.835, 1.359], [5.893, 4.567, 6.721], [8.13, 7.215, 6.432], [9.014, 11.581, 7.798], [11.57, 7.574, 2.013], [8.438, 4.725, 11.213], [0.817, 1.16, 5.72], [10.06, 4.913, 7.55], [1.421, 7.397, 6.772], [3.285, 3.122, 7.51], [1.852, 11.499, 0.362], [1.149, 0.615, 9.659], [3.869, 10.422, 2.314], [4.675, 0.83, 0.716], [1.705, 7.637, 4.062]], "Ta": [[6.642, 8.724, 6.489], [1.219, 6.197, 5.136], [0.855, 0.945, 1.494], [0.872, 8.988, 7.489], [8.84, 10.274, 3.961], [5.062, 5.981, 5.706], [4.226, 0.559, 2.58], [2.738, 8.899, 2.962], [7.229, 1.849, 3.384], [3.576, 10.738, 5.9], [0.014, 5.774, 1.798], [6.801, 9.413, 10.119], [2.078, 4.458, 8.059], [1.574, 10.511, 10.338], [9.821, 6.836, 6.949], [0.09, 2.184, 9.912]], "W": [[10.975, 1.157, 4.907], [8.237, 4.788, 1.258], [10.671, 5.592, 9.836], [11.137, 9.459, 1.465], [7.574, 8.374, 2.005], [9.804, 11.103, 9.227], [4.847, 6.594, 9.326]]}}, "structure_relaxed_by_dft": {"cubic_cell_side_angstrom": 11.547, "positions_angstrom": {"Ge": [[4.072, 1.696, 7.935], [3.105, 5.991, 0.833], [9.737, 3.151, 7.206], [4.574, 0.301, 10.656], [5.146, 4.299, 2.536], [6.645, 2.994, 6.665]], "O": [[1.519, 3.354, 9.416], [3.085, 7.572, 1.56], [5.87, 8.01, 2.448], [9.452, 6.816, 8.899], [0.562, 9.259, 11.376], [11.356, 1.299, 3.17], [6.179, 5.562, 9.444], [10.806, 6.379, 5.371], [7.667, 9.842, 5.518], [10.182, 11.042, 5.332], [8.678, 0.649, 3.689], [1.476, 5.367, 0.581], [7.179, 8.861, 8.245], [1.929, 8.913, 8.945], [0.432, 2.21, 0.287], [5.104, 9.908, 6.603], [8.069, 2.903, 7.666], [7.074, 8.482, 0.107], [8.696, 9.922, 10.104], [7.745, 10.167, 2.316], [3.931, 6.1, 10.871], [3.2, 5.766, 5.396], [0.554, 5.733, 8.99], [10.504, 8.456, 7.088], [9.98, 4.624, 1.772], [2.485, 1.389, 2.443], [8.408, 8.224, 3.638], [10.716, 6.266, 11.356], [10.051, 0.907, 10.197], [6.094, 0.343, 3.228], [9.503, 8.771, 0.945], [6.116, 11.061, 10.236], [3.581, 4.77, 1.985], [3.317, 5.731, 8.372], [0.751, 5.182, 3.381], [1.057, 4.567, 6.383], [1.282, 9.924, 2.481], [1.643, 10.083, 6.262], [10.919, 2.205, 8.048], [9.94, 2.606, 5.526], [5.634, 1.672, 7.137], [5.275, 2.588, 2.855], [10.462, 3.783, 10.069], [3.518, 10.534, 10.184], [7.951, 2.996, 2.048], [5.587, 5.117, 4.01], [10.936, 11.195, 1.13], [3.266, 0.261, 7.442], [3.807, 0.387, 4.581], [8.144, 6.49, 1.692], [3.528, 9.239, 4.598], [5.166, 8.257, 9.786], [11.363, 10.22, 8.804], [10.451, 9.683, 3.223], [7.146, 2.701, 5.004], [5.232, 7.071, 7.399], [5.711, 7.598, 5.055], [4.318, 1.726, 9.672], [6.257, 4.756, 1.261], [5.834, 4.531, 6.685], [7.983, 7.11, 6.322], [8.909, 11.515, 7.75], [0.036, 7.522, 1.975], [8.375, 4.776, 11.034], [0.807, 1.149, 5.729], [9.941, 4.865, 7.51], [1.375, 7.274, 6.712], [3.241, 3.139, 7.411], [1.893, 11.403, 0.333], [1.183, 0.631, 9.569], [3.889, 10.34, 2.293], [4.71, 0.859, 0.729], [1.685, 7.592, 4.023]], "Ta": [[6.53, 8.648, 6.441], [1.17, 6.114, 5.059], [0.888, 0.887, 1.523], [0.838, 8.89, 7.411], [8.794, 10.173, 3.983], [5.017, 5.934, 5.635], [4.248, 0.581, 2.594], [2.715, 8.855, 2.928], [7.219, 1.825, 3.372], [3.508, 10.666, 5.876], [0.013, 5.707, 1.717], [6.777, 9.336, 10.037], [2.015, 4.465, 7.965], [1.613, 10.42, 10.219], [9.674, 6.768, 6.865], [0.107, 2.181, 9.883]], "W": [[10.868, 1.108, 4.9], [8.153, 4.738, 1.191], [10.498, 5.574, 9.755], [11.063, 9.364, 1.45], [7.496, 8.315, 2.009], [9.741, 11.025, 9.158], [4.81, 6.543, 9.235]]}}, "run_times": ["melt and quench on the learned potential PET-MAD-S 1.6, 5 runs (99 to 102 atoms): 8,403 to 9,998 s each on 4 vCPUs (AMD EPYC).", "r²SCAN+rVV10 relaxation in VASP, 6 runs (99 to 102 atoms): 1,021 to 2,300 s each on 16 vCPUs (AMD EPYC).", "r²SCAN response to a field in VASP, 4 runs (99 to 102 atoms): 1,835 to 3,441 s each on 16 vCPUs (AMD EPYC, Intel Xeon).", "r²SCAN response to a field in VASP (again, by damped steps, as the Born charges had missed their sum rule) (99 atoms): 3,712 s on 16 vCPUs (AMD EPYC).", "r²SCAN+rVV10 force constants in VASP, 4 runs (99 to 102 atoms): 990 to 2,178 s each on 16 vCPUs (AMD EPYC, Intel Xeon).", "r²SCAN+rVV10 elastic constants in VASP, 6 runs (99 to 102 atoms): 1,850 to 2,971 s each on 16 vCPUs (AMD EPYC, Intel Xeon).", "HSE06 levels in VASP, 4 runs (99 to 102 atoms): 223 to 545 s each on 16 vCPUs (AMD EPYC, Intel Xeon).", "r²SCAN optical spectrum in VASP, 4 runs (99 to 102 atoms): 532 to 1,322 s each on 16 vCPUs (AMD EPYC, Intel Xeon).", "melt and quench on the learned potential PET-MAD-S 1.6 (with VASP's single points, to correct its pressure) (102 atoms): 10,671 s on 4 vCPUs (AMD EPYC)."]}